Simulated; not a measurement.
{"formula": "SrAu10Ge2", "space_group": "Fmmm", "property": "optical response and colour of a metal", "method": {"name": "r²SCAN", "program": "dft", "known_error": "In our tests on 21 metals, its reflectance near 633 nm missed the measured one by 4 percentage points in the median, but by 19 to 28 in copper, TiN and AuAl₂, and in an earlier test by 38 in VN."}, "notes": ["The spectrum is that of independent particles, without local fields or spin–orbit coupling. The free electrons' damping isn't calculated, but taken as 0.1 eV. The transitions between bands are smeared by 0.1 eV, and their lifetimes, which would smooth peaks and dips, are left out.", "A reflectance is a flat surface's at normal incidence, and the colour is that of its mirror reflection in daylight. They and ε are means over polarisations. The film is free-standing and has that mean ε, and the sunlight is AM1.5G. The sphere is far smaller than the wavelength, and a value for a range is a mean over photon energy.", "r²SCAN puts the filled d bands of Au too high, so any transitions from them begin too low, in a true metal by some tenths of an eV.", "The lowest plasmon is taken as the first energy at which ε₁ rises through zero with an ε₂ under 2, or under 5 if that zero is sharp."], "values": {"unscreened_plasma_energy_of_free_electrons_eV": 4.93, "least_unscreened_plasma_energy_over_polarisations_eV": 4.36, "polarisation_of_plasmon_and_onset": "along a", "lowest_plasmon_eV": null, "interband_onset_eV": null, "reflectance_percent": {"450 nm": 58, "550 nm": 70, "633 nm": 72, "650 nm": 73}, "permittivity_at_633_nm": {"ε1": -15, "ε2": 18}, "interband_ε2": {"0.5 eV": 94, "0.75 eV": 73, "1 eV": 48, "1.25 eV": 40, "1.5 eV": 28, "2 eV": 17, "3 eV": 9.0, "5 eV": 5.4}, "plasmonic_quality_−ε1/ε2_at_633_nm": 0.84, "colour_CIELAB": {"L*": 87, "a*": -1, "b*": 9, "C*": 9}, "sunlight_absorbed_by_an_opaque_piece_percent": 29, "daylight_through_a_10_nm_film_percent": 26, "width_of_hyperbolic_range_eV": 0.0, "absorption_of_a_small_sphere_in_water_um2_per_um3": {"400 to 700 nm": 20, "700 to 1350 nm": 3.3}, "mean_interband_ε2_from_800_to_2500_nm": 53}, "structure": {"cell": {"a": 5.863, "b": 12.531, "c": 13.782}, "sites": [["Sr", "4a", 0, 0, 0], ["Au", "8e", 0.25, 0.25, 0], ["Au", "16m", 0, 0.1101, 0.3873], ["Au", "16m", 0, 0.1684, 0.1714], ["Ge", "8d", 0.25, 0, 0.25]], "relaxed_in": "r²SCAN", "starting_structure": "a calculated one from the Alexandria database"}, "ground_state": {"method": "r²SCAN", "program": "dft", "energy_above_hull_meV_per_atom": 91, "magnetic_order": "none"}, "notes_on_the_results": {"notes": ["The free electrons' plasma energy is 4.93 eV (5.6 along a, 4.7 along b and 4.4 along c). The plasmon is given for light polarised along a, where the crystal conducts best. That polarisation's ε₁ first rises through zero at 7.51 eV, but with an ε₂ of 2.9 that is too damped to count as a plasmon. With such a loss a zero counts only if its width is under a fifth of its energy, and this one's width is more than that energy. That polarisation has no plasmon up to 22 eV.", "For light polarised along a, the ε₂ of the transitions between bands is already over 1 at 0.3 eV, the lowest energy that is looked at, so no onset is given.", "At 633 nm, by axis, ε is −18 + 13i along a, −15 + 17i along b and −12 + 24i along c. Depending on the polarisation, it reflects 78% along a, 72% along b and 67% along c, a contrast of 11 points.", "The absorption of a small sphere of it in water has no strong, clear peak between 0.5 and 5 eV, but rises to 86 μm² per μm³ by 5 eV. The sphere's plasmon needs ε₁ near −3.5 and a small ε₂.", "From 7.52 eV to 8 eV, the highest that is looked at, ε₁ is negative for one polarisation and positive for another. But to count as hyperbolic it has to be larger in size than ε₂ in both, and no such range is 0.05 eV wide. Within that stretch it comes nearest at 7.92 eV, where ε is 0.18 + 2.7i along a, 0.19 + 3.4i along b and −0.13 + 3.3i along c."]}, "run_times": {"this_property": ["r²SCAN single point with independent-particle optics (13 atoms, 256 k-points, 128-point k-mesh for the optics, 194 bands, k·p interpolation between the k-points): 3.6 min on 4 vCPUs (Intel Xeon)."]}}